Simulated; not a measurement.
{"formula": "BaAl2O(BO3)2", "space_group": "R32", "property": "second-order optical susceptibility", "method": {"name": "r²SCAN perturbation theory to third order, for the electrons at low frequency with the ions held", "program": "The DFT code, with our own scripts for the figures over directions", "known_error": "In our tests on 17 crystals with gaps over 1.5 eV in r²SCAN, a main entry was typically 15% from the one measured with infrared light and at worst 3 times it, in NaNO₂, and small entries were far rougher."}, "notes": ["The response has local fields but no excitons, and keeps r²SCAN's own gap, which is about 5.3 eV on its k-mesh, though a mesh can miss the band edges.", "d is half of χ⁽²⁾, in Voigt's notation with x along a and z along c. Symmetry, and Kleinman's at low frequency, gives the entries that aren't listed, and all change sign in the inverted crystal.", "A powder's d is Kurtz and Perry's root mean square over orientations, which ignores phase matching. The largest d is a size, without its sign.", "Miller's ratio is the powder's d over the cube of the mean linear susceptibility.", "The remaining notes are on the crystal's structure and ground state.", "The gap in r²SCAN is typically 20 to 30% too narrow, by our tests."], "structure": {"cell": {"a": 5.022, "c": 24.519}, "sites": [["Ba", "3a", 0, 0, 0], ["Al", "6c", 0, 0, 0.4315], ["B", "6c", 0, 0, 0.2632], ["O", "3b", 0, 0, 0.5], ["O", "18f", 0.0269, 0.5748, 0.9328]], "relaxed_in": "r²SCAN", "starting_structure": "a calculated one from the Materials Project"}, "values": {"powder_d_pm_per_V": 0.78, "largest_d_with_pump_and_harmonic_polarised_alike_pm_per_V": 1.13, "light_polarised_for_that_d": "along a", "d_pm_per_V": {"d11": -1.13}, "refractive_indices_for_light_polarised": {"across c": 1.576, "along c": 1.499}, "miller_ratio_pm_per_V": 0.282}, "ground_state": {"method": "r²SCAN", "program": "dft", "energy_above_hull_meV_per_atom": 18, "magnetic_order": "none"}, "run_times": {"this_property": ["r²SCAN DFPT Raman tensors and χ⁽²⁾ with their ground state (12 atoms, 3×3×3 k-mesh, 5×5×5 k-mesh for the density and further k-points of its own for the field's response): 22 s on 16 vCPUs (AMD EPYC)."]}}